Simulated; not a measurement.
{"formula": "Tl2TcCl4F2", "space_group": "C2/m", "property": "refractive index and optical absorption", "method": {"name": "r²SCAN+rVV10 by independent particles, moved to HSE06's gap, without excitons, local fields, phonons or spin–orbit coupling", "program": "dft", "known_error": "We have no test on magnets, and in our tests on 54 other crystals with direct gaps over 1.2 eV, it missed the refractive index measured below the gap by 3% on average."}, "notes": ["In a magnet one shift for all transitions is crude, and those within an ion's own shell, which colour many such crystals, are missing. With Tl, spin–orbit coupling could lower the edge by anything from almost nothing to about 1.2 eV, and no value from this spectrum is corrected for that. If p, d or f levels of Tl form a band edge, spin–orbit coupling mixes them, which can brighten a weak or forbidden transition, though not one that parity forbids.", "Spin–orbit coupling, which is left out, may change the gap and this spectrum.", "The onsets share the error of HSE06's gap. In our one test on a magnet of a 4d or 5d metal HSE06's gap was about 2 eV wider than the measured one, and in 44 magnetic insulators of 3d metals it missed by 0.7 eV on average.", "The remaining notes are on the crystal's structure and ground state.", "Without a U, the gap in r²SCAN+rVV10 of a compound with moments on an open d shell can be several times too narrow.", "r²SCAN+rVV10 can choose the wrong magnetic order, or give one to a crystal that really has none."], "structure": {"cell": {"a": 10.965, "b": 6.82, "c": 5.514, "beta": 100.73}, "sites": [["Tl", "4i", 0.3287, 0, 0.6854], ["Tc", "2a", 0, 0, 0], ["Cl", "8j", 0.0976, 0.2462, 0.8036], ["F", "4i", 0.1412, 0, 0.2701]], "relaxed_in": "r²SCAN+rVV10", "starting_structure": "a calculated one from the Alexandria database"}, "values": {"refractive_index_at_long_wavelengths": 2.08, "electronic_permittivity": 4.33, "refractive_index_at_589_nm": 2.17, "refractive_index_at_589_nm_by_polarisation": {"at 45° from c": 2.01, "along b": 2.21, "at 34° from a": 2.28}, "birefringence_at_long_wavelengths": 0.216, "birefringence_at_589_nm": 0.273, "abbe_number": 14, "onset_of_direct_absorption_at_1_per_μm_eV": 2.98, "onset_above_band_gap_eV": 0.22, "onset_of_direct_absorption_at_10_per_μm_eV": 3.2, "direct_absorption_at_589_nm_per_μm": 0, "efficiency_of_an_ideal_solar_cell_0.5_μm_thick_by_direct_absorption_percent": 4.0}, "ground_state": {"method": "r²SCAN+rVV10", "program": "dft", "energy_above_hull_meV_per_atom": 30, "magnetic_order": "antiferromagnetic"}, "notes_on_the_results": {"notes": ["Every transition is moved up by 1.08 eV, which makes the least direct gap 2.93 eV, as in HSE06. The band gap in HSE06 is 2.75 eV, and without phonons nothing is absorbed between the two.", "The transition across r²SCAN+rVV10's least direct gap is weak: its Kane energy 2|p|²/m is 0.02 eV, as a mean over polarisations. The first transition at that point whose mean Kane energy is 1 eV or more lies 2.67 eV higher.", "The polarisations' onsets lie close together: their spread, from where one reaches 1 per μm to where all do, is 0.03 eV.", "Up to 10 eV, the mean ε₂, smoothed by 0.1 eV, has peaks of 0.90 at 3.2 eV, 2.1 at 3.9 eV and 5.8 at 7.4 eV.", "Sunlight (AM1.5G) offers 3.5 mA/cm² above the band gap of 2.75 eV, of which a film 500 nm thick on a mirror, with no reflection at its front, absorbs 1.8 by direct transitions. With only the radiative loss of a perfect absorber with that gap, a film's efficiency would be 4.0%."]}, "run_times": {"this_property": ["HSE06 single point with band energies (18 atoms, 18 k-points, bands at 4 k-points, spin-polarised): 20 s on 16 vCPUs (AMD EPYC).", "r²SCAN+rVV10 single point with independent-particle optics (18 atoms, 108 k-points, 54-point k-mesh for the optics, 169 bands, k·p interpolation between the k-points, spin-polarised): 47 s on 16 vCPUs (AMD EPYC).", "r²SCAN+rVV10 single point with independent-particle optics (18 atoms, 108 k-points, 1 k-point for the optics, 41 empty bands, spin-polarised): 83 s on 16 vCPUs (Intel Xeon).", "Together these used 40 vCPU-minutes."]}}